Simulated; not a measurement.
{"formula": "K6Br5F", "space_group": "C2/m", "property": "relaxed structure and formation energy", "method": {"name": "r²SCAN+rVV10", "program": "dft"}, "notes": ["A learned potential took the relaxation's first steps, and DFT finished it. No distortion of lower symmetry was looked for, except any that an order of spins or orbitals brings, so the crystal may be unstable against one.", "The hull is built from a list of measured and predicted phases of these elements, in the same method. Most of those were relaxed by a learned potential and then loosely by DFT, which in a few left the potential's cell as it was.", "A label such as K1 counts that element's sites, in the structure's order.", "The formation energy is relative to bcc K, solid Br₂ and F₂ molecules.", "Our list of phases has no other structure of this formula, so none was compared.", "The gap of a halide in r²SCAN+rVV10 is typically 25 to 35% too narrow, by our tests."], "values": {"formation_energy_eV_per_atom": -2.098, "energy_above_hull_meV_per_atom": 46, "cohesive_energy_eV_per_atom": 3.25, "band_gap_eV": 4.92, "gap_is_direct": true, "least_direct_gap_eV": 4.92, "density_g_per_cm3": 2.83, "volume_Å3_per_atom": 31.95, "magnetic_order": "none", "dimensions_of_bonding": 3, "is_polar": false, "nearest_neighbours_Å": {"K–F": 2.87, "K–Br": 3.16}, "neighbours": {"K1": "1 F at 2.87 Å and 5 Br (2 at 3.21, 2 at 3.23 and 1 at 3.49 Å) [KFBr₅ octahedron, angles 84 to 96°]", "K2": "1 F at 2.89 Å and 5 Br at 3.16 to 3.38 Å [KFBr₅ octahedron, angles 84 to 97°]", "Br1": "6 K (4 at 3.16 and 2 at 3.49 Å)", "Br2": "6 K (2 at 3.18, 2 at 3.23 and 2 at 3.38 Å)", "Br3": "6 K at 3.21 Å", "F": "6 K (2 at 2.87 and 4 at 2.89 Å)"}, "lowest_mixture_of_other_formulas": [{"formula": "KBr", "space_group": "Fm-3m", "share_of_atoms": 0.833, "formation_energy_eV_per_atom": -1.979, "structure_is_from": "the Materials Project"}, {"formula": "KF", "space_group": "Fm-3m", "share_of_atoms": 0.167, "formation_energy_eV_per_atom": -2.967, "structure_is_from": "the Materials Project"}], "energy_above_that_mixture_meV_per_atom": 46}, "structure": {"cell": {"a": 7.797, "b": 13.476, "c": 7.753, "beta": 109.71}, "sites": [["K", "4i", 0.2794, 0, 0.7308], ["K", "8j", 0.2278, 0.349, 0.731], ["Br", "2a", 0, 0, 0], ["Br", "4g", 0, 0.3257, 0], ["Br", "4h", 0, 0.1656, 0.5], ["F", "2d", 0, 0.5, 0.5]], "relaxed_in": "r²SCAN+rVV10", "before_relaxation": {"source": "a calculated one from the Alexandria database", "space_group": "C2/m", "cell": {"a": 7.969, "b": 13.827, "c": 7.998, "beta": 109.46}, "sites": [["K", "4i", 0.2791, 0, 0.7251], ["K", "8j", 0.2325, 0.3465, 0.7357], ["Br", "2a", 0, 0, 0], ["Br", "4g", 0, 0.3305, 0], ["Br", "4h", 0, 0.1666, 0.5], ["F", "2d", 0, 0.5, 0.5]]}}, "notes_on_the_results": {"notes": ["The relaxed crystal is itself among the listed phases, one from Alexandria.", "No moments survive from a start with parallel spins.", "The band gap is direct, at Γ."], "on_the_method": {"known_error": "On compounds with a large volume per atom in our tests, it missed measured formation enthalpies by 0.06 eV per atom and volumes by 1.7% on average. Its competing phases and elements may have used any of our builds. Put on one zero, their energies agreed within 0.13 meV per atom in nine of ten, but about one magnetic run in fifty ended in another state."}}, "run_times": {"relaxation_and_ground_state": ["The learned potential PET-MAD, first guess at the structure, which DFT may not use (12 atoms): 11 s on 4 vCPUs (Intel Xeon).", "r²SCAN+rVV10 single point (12 atoms, 3×3×3 k-mesh, spin-polarised): 13 s on 4 vCPUs (Intel Xeon).", "r²SCAN+rVV10 single point (12 atoms, 5×5×5 k-mesh): 12 s on 16 vCPUs (Intel Xeon).", "r²SCAN+rVV10 relaxation (12 atoms, 3×3×3 k-mesh, 4 steps): 9 s on 16 vCPUs (Intel Xeon).", "r²SCAN+rVV10 single point with band energies (12 atoms, 3×3×3 k-mesh, bands at 80 k-points): 9 s on 16 vCPUs (Intel Xeon).", "r²SCAN+rVV10 single point with band energies (12 atoms, 3×3×3 k-mesh, bands at 5 k-points): 10 s on 4 vCPUs (Intel Xeon).", "Together these used 10 vCPU-minutes."]}}